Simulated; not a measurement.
{"formula": "Co2HfNb4Se12", "space_group": "C2/m", "property": "relaxed structure and formation energy", "method": {"name": "r²SCAN+rVV10", "program": "dft", "known_error": "On layered crystals in our tests, it missed measured formation enthalpies by 0.08 eV per atom and volumes by 1.9% on average. Its competing phases and elements may have used any of our builds. Put on one zero, their energies agreed within 0.13 meV per atom in nine of ten, but about one magnetic run in fifty ended in another state."}, "notes": ["The values with spin–orbit coupling rest on a further run, with no atom moved and the spins started along c. All the others leave it out.", "The hull is built from a list of measured and predicted phases of these elements, in the same method. Most of those were relaxed by a learned potential and then loosely by DFT, which in a few left the potential's cell as it was.", "In our tests the cohesive energies of 22 transition metals missed by 0.4 eV per atom on average, and a compound carries its elements' errors in proportion.", "The states at the Fermi level are averaged over about 0.1 eV.", "A label such as Nb1 counts that element's sites, in the structure's order.", "Our list of phases has no other structure of this formula, so none was compared."], "caution": "Some of these results are doubtful; see the notes after them.", "values": {"formation_energy_eV_per_atom": -0.852, "energy_above_hull_meV_per_atom": 114, "cohesive_energy_eV_per_atom": 4.86, "band_gap_eV": 0.0, "states_at_fermi_level_per_eV_per_atom": 0.16, "unenhanced_sommerfeld_coefficient_mJ_per_K2_per_mol_of_atoms": 0.38, "density_g_per_cm3": 6.44, "volume_Å3_per_atom": 21.92, "magnetic_order": "ferromagnetic", "kind_of_order_is_decided_in_this_method": false, "net_moment_μB_per_formula_unit": 0.62, "formation_energy_with_spin_orbit_eV_per_atom": -0.852, "band_gap_with_spin_orbit_eV": 0.0, "states_at_fermi_level_with_spin_orbit_per_eV_per_atom": 0.17, "dimensions_of_bonding": 2, "is_polar": false, "nearest_neighbours_Å": {"Co–Se": 2.34, "Nb–Se": 2.52, "Hf–Se": 2.59}, "neighbours": {"Co": "5 Se (1 at 2.34, 2 at 2.36 and 2 at 2.40 Å) and 4 Nb (2 at 2.88 and 2 at 3.04 Å) [distorted CoSe₅ square pyramid]", "Hf": "4 Se (2 at 2.59 and 2 at 2.60 Å), 4 Nb at 3.34 Å and 2 Hf at 3.42 Å [HfSe₄ square, angles 85 to 95°]", "Nb1": "6 Se at 2.52 to 2.71 Å, 2 Co at 2.88 Å and 2 Nb at 3.42 Å [NbSe₆ octahedron, angles 82 to 103°]", "Nb2": "6 Se at 2.53 to 2.65 Å, 2 Co at 3.04 Å, 2 Hf at 3.34 Å and 2 Nb at 3.42 Å [NbSe₆ trigonal prism]", "Se1 and Se4": "1 Hf at 2.59 to 2.60 Å and 2 Nb at 2.63 to 2.64 Å", "Se2": "3 Nb (2 at 2.61 and 1 at 2.71 Å)", "Se3": "2 Co at 2.36 Å and 1 Nb at 2.53 Å", "Se5": "1 Co at 2.34 Å and 2 Nb at 2.55 Å", "Se6": "2 Co at 2.40 Å and 2 Nb at 2.52 and 2.65 Å"}, "shortest_distances_of_other_pairs_Å": {"Co–Co": 3.42}, "lowest_mixture_of_other_formulas": [{"formula": "CoNb4Se8", "space_group": "P6_3/mmc", "share_of_atoms": 0.684, "formation_energy_eV_per_atom": -0.971, "structure_is_from": "the Materials Project"}, {"formula": "CoSe2", "space_group": "Pnnm", "share_of_atoms": 0.158, "formation_energy_eV_per_atom": -0.363, "structure_is_from": "the Materials Project"}, {"formula": "HfSe2", "space_group": "P-3m1", "share_of_atoms": 0.158, "formation_energy_eV_per_atom": -1.545, "structure_is_from": "the Materials Project"}], "energy_above_that_mixture_meV_per_atom": 114}, "structure": {"cell": {"a": 13.235, "b": 3.423, "c": 19.538, "beta": 109.8}, "sites": [["Co", "4i", 0.2303, 0, 0.286], ["Hf", "2a", 0, 0, 0], ["Nb", "4i", 0.2578, 0, 0.5928], ["Nb", "4i", 0.3767, 0, 0.8477], ["Se", "4i", 0.0363, 0, 0.8777], ["Se", "4i", 0.1288, 0, 0.4513], ["Se", "4i", 0.1864, 0, 0.7589], ["Se", "4i", 0.2019, 0, 0.0806], ["Se", "4i", 0.3772, 0, 0.3944], ["Se", "4i", 0.3989, 0, 0.718]], "relaxed_in": "r²SCAN+rVV10", "before_relaxation": {"source": "a calculated one from the Open Quantum Materials Database", "space_group": "C2/m", "cell": {"a": 13.764, "b": 3.429, "c": 19.508, "beta": 109.06}, "sites": [["Co", "4i", 0.2266, 0, 0.2839], ["Hf", "2a", 0, 0, 0], ["Nb", "4i", 0.2583, 0, 0.5927], ["Nb", "4i", 0.3795, 0, 0.8491], ["Se", "4i", 0.0342, 0, 0.876], ["Se", "4i", 0.1311, 0, 0.453], ["Se", "4i", 0.1942, 0, 0.7633], ["Se", "4i", 0.1958, 0, 0.077], ["Se", "4i", 0.3718, 0, 0.3899], ["Se", "4i", 0.3976, 0, 0.7174]]}}, "notes_on_the_results": {"notes": ["DFT reaches this structure both by itself and after a learned potential has taken the relaxation's first steps. No distortion of lower symmetry was looked for, except any that an order of spins or orbitals brings, so the crystal may be unstable against one.", "Through its 5 Se, Co shares edges with 2 Co and 4 Nb. Through its 4 Se, Hf shares edges with 4 Nb. Through its 6 Se, Nb1 shares edges with 2 Co and 4 Nb, and a corner with 1 Nb (Nb–Se–Nb 130°). Through its 6 Se, Nb2 shares edges with 2 Co, 2 Hf and 2 Nb, and a corner with 1 Nb (Nb–Se–Nb 130°).", "The strongest bonds, judged by their lengths, form layers, and the shortest contact between those is Se–Se at 3.53 Å.", "The formation energy is relative to ferromagnetic fcc Co (lower in r²SCAN+rVV10 than its usual form), hcp Hf, bcc Nb and trigonal Se.", "The magnetic order is undecided, since a rougher run with opposed spins, which are slight within the atomic spheres, ended near or below parallel spins and wasn't followed up. DFT often gives a metal weak moments that the real one lacks, so this one's may not be real."]}, "run_times": {"relaxation_and_ground_state": ["The learned potential PET-OMat, first guess at the structure, which DFT may not use (19 atoms): 12 s on 4 vCPUs (AMD EPYC).", "r²SCAN+rVV10 single point, 16 runs: from 20 s (19 atoms, 90 k-points, light settings) to 3.1 min (38 atoms, 54 k-points, spin-polarised, light settings) on 16 vCPUs, summing to 18 min.", "r²SCAN+rVV10 relaxation, 6 runs (19 atoms): from 38 s (216 k-points, 2 steps) to 2.6 min (96 k-points, spin-polarised, 13 steps) on 16 vCPUs (Intel Xeon), summing to 8.9 min.", "r²SCAN+rVV10 single point with band energies (19 atoms, 216 k-points, bands at 138 k-points, spin-polarised): 2.2 min on 16 vCPUs (Intel Xeon).", "r²SCAN+rVV10 single point with density of states (19 atoms, 100 k-points, 800-point k-mesh for the density of states, spin-polarised): 2.5 min on 16 vCPUs (Intel Xeon).", "r²SCAN+rVV10+SOC single point with density of states (19 atoms, 100 k-points, 800-point k-mesh for the density of states): 5.6 min on 16 vCPUs (Intel Xeon).", "Together these used 10 vCPU-hours."]}}